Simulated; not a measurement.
{"formula": "Nb2PdS5", "space_group": "C2/m", "property": "relaxed structure and formation energy", "method": {"name": "r²SCAN", "program": "dft", "known_error": "On compounds other than oxides and halides in our tests, it missed measured formation enthalpies by 0.06 eV per atom and volumes by 1.6% on average. Its competing phases and elements may have used any of our builds. Put on one zero, their energies agreed within 0.13 meV per atom in nine of ten, but about one magnetic run in fifty ended in another state."}, "notes": ["The hull is built from a list of measured and predicted phases of these elements, in the same method. Most of those were relaxed by a learned potential and then loosely by DFT, which in a few left the potential's cell as it was.", "In our tests the cohesive energies of 22 transition metals missed by 0.4 eV per atom on average, and a compound carries its elements' errors in proportion.", "The states at the Fermi level are averaged over about 0.1 eV.", "A label such as Pd1 counts that element's sites, in the structure's order.", "The formation energy is relative to fcc Pd (ferromagnetic in r²SCAN, unlike the real metal; the moments lower that metal by about 10 meV per Pd atom), bcc Nb and orthorhombic S₈.", "Our list of phases has no other structure of this formula, so none was compared."], "structure": {"cell": {"a": 12.42, "b": 3.306, "c": 15.803, "beta": 108.31}, "sites": [["Pd", "2a", 0, 0, 0], ["Pd", "2c", 0, 0, 0.5], ["Nb", "4i", 0.1436, 0, 0.3751], ["Nb", "4i", 0.4317, 0, 0.8182], ["S", "4i", 0.0816, 0, 0.8853], ["S", "4i", 0.1696, 0, 0.1184], ["S", "4i", 0.2565, 0, 0.6902], ["S", "4i", 0.3548, 0, 0.4974], ["S", "4i", 0.4914, 0, 0.3076]], "relaxed_in": "r²SCAN", "before_relaxation": {"source": "a calculated one from the Materials Project", "space_group": "C2/m", "cell": {"a": 12.432, "b": 3.316, "c": 15.675, "beta": 106.45}, "sites": [["Pd", "2a", 0, 0, 0], ["Pd", "2c", 0, 0, 0.5], ["Nb", "4i", 0.1472, 0, 0.375], ["Nb", "4i", 0.4272, 0, 0.8185], ["S", "4i", 0.0767, 0, 0.8803], ["S", "4i", 0.1706, 0, 0.1121], ["S", "4i", 0.2531, 0, 0.6936], ["S", "4i", 0.3549, 0, 0.4964], ["S", "4i", 0.4963, 0, 0.3106]]}}, "values": {"formation_energy_eV_per_atom": -1.034, "energy_above_hull_meV_per_atom": 2, "cohesive_energy_eV_per_atom": 5.0, "band_gap_eV": 0.0, "states_at_fermi_level_per_eV_per_atom": 0.26, "unenhanced_sommerfeld_coefficient_mJ_per_K2_per_mol_of_atoms": 0.6, "density_g_per_cm3": 4.88, "volume_Å3_per_atom": 19.25, "magnetic_order": "none", "dimensions_of_bonding": 3, "is_polar": false, "nearest_neighbours_Å": {"Pd–S": 2.34, "Nb–S": 2.46}, "neighbours": {"Pd1": "4 S at 2.34 Å and 4 Nb at 3.19 Å [PdS₄ square, angles 83 to 97°]", "Pd2": "4 S at 2.44 Å and 2 Nb at 3.05 Å [PdS₄ square, angles 85 to 95°]", "Nb1": "7 S at 2.48 to 2.73 Å, 1 Pd at 3.05 Å and 4 Nb (2 at 3.31 and 2 at 3.34 Å)", "Nb2": "6 S (2 at 2.46 and 4 at 2.47 Å), 2 Pd at 3.19 Å and 4 Nb (2 at 3.31 and 2 at 3.34 Å) [NbS₆ trigonal prism]", "S1 and S2": "1 Pd at 2.34 Å and 2 Nb at 2.47 Å", "S3 and S5": "3 Nb at 2.46 to 2.49 Å", "S4": "2 Pd at 2.44 Å and 3 Nb (2 at 2.60 and 1 at 2.73 Å)"}, "shortest_distances_of_other_pairs_Å": {"Pd–Pd": 3.31}, "lowest_mixture_of_other_formulas": [{"formula": "Nb2Pd3S8", "space_group": "Pbam", "share_of_atoms": 0.427, "formation_energy_eV_per_atom": -0.824, "structure_is_by_analogy": true}, {"formula": "PdNb4S8", "space_group": "P6_3/mmc", "share_of_atoms": 0.345, "formation_energy_eV_per_atom": -1.168, "structure_is_by_analogy": true}, {"formula": "Nb25S48", "space_group": "Cm", "share_of_atoms": 0.228, "formation_energy_eV_per_atom": -1.236, "structure_is_from": "the Materials Project"}], "energy_above_that_mixture_meV_per_atom": 2}, "measured": ["The measured superconducting critical temperature is 6 K, by heat capacity, on a polycrystal (Goyal et al., arXiv:1412.4890, 2014).", "Measured: Sommerfeld coefficient 5.219 mJ/(K²·mol of atoms) (polycrystal, nominal composition, Pd content may deviate, low-temperature specific heat)."], "notes_on_the_results": {"notes": ["DFT reaches this structure both by itself and after a learned potential has taken the relaxation's first steps. No distortion of lower symmetry was looked for, except any that an order of spins or orbitals brings, so the crystal may be unstable against one.", "Through its 4 S, Pd1 shares edges with 4 Nb. Through its 4 S, Pd2 shares edges with 2 Pd and 2 Nb, and corners with 8 Nb. Through its 7 S, Nb1 shares faces with 2 Nb, edges with 1 Pd and 4 Nb, and corners with 4 Pd. Through its 6 S, Nb2 shares edges with 2 Pd and 4 Nb.", "No lower state came from starting with parallel spins.", "It has no gap, as the valence and conduction bands overlap, by at least 0.36 eV."]}, "run_times": {"relaxation_and_ground_state": ["r²SCAN single point, 2 runs (16 atoms, 40 k-points, spin-polarised): 17 to 18 s each on 4 vCPUs (AMD EPYC).", "r²SCAN single point, 4 runs (16 atoms): from 5 s (144 k-points, light settings) to 17 s (144 k-points, spin-polarised, light settings) on 16 vCPUs (AMD EPYC), summing to 46 s.", "r²SCAN relaxation, 2 runs (16 atoms): 8 s (64 k-points, 5 steps) and 21 s (144 k-points, 7 steps) on 16 vCPUs (AMD EPYC).", "r²SCAN single point with band energies, 3 runs (16 atoms, 144 k-points): from 7 s (bands at 24 k-points) to 16 s (bands at 236 k-points) on 16 vCPUs (AMD EPYC), summing to 32 s.", "Together these used 31 vCPU-minutes."]}}